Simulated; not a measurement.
{"formula": "InZrF5", "space_group": "C2/c", "property": "effective masses", "method": {"name": "r²SCAN without spin–orbit coupling or phonons, as the bare bands' conductivity masses, averaged over each edge's carriers at 300 K", "program": "The DFT code and BoltzTraP2 26.3.1"}, "notes": ["A carrier's mass is the harmonic mean over directions.", "The distance to the next band is the least at one k-point, among the states within 0.1 eV of the edge.", "Values are capped at 50 mₑ. A heavier mass is only rough, and the interpolation's noise can make it far too light.", "Coordinates of k are in the reciprocal axes of the conventional cell.", "The remaining notes are on the crystal's structure and ground state.", "The gap of a halide in r²SCAN is typically 25 to 35% too narrow, by our tests."], "caution": "Some of these results are doubtful; see the notes after them.", "structure": {"cell": {"a": 8.123, "b": 7.994, "c": 8.004, "beta": 97.08}, "sites": [["In", "4e", 0, 0.4775, 0.25], ["Zr", "4a", 0, 0, 0], ["F", "4e", 0, 0.9221, 0.25], ["F", "8f", 0.0655, 0.2271, 0.0882], ["F", "8f", 0.2373, 0.0604, 0.5106]], "relaxed_in": "r²SCAN", "starting_structure": "a calculated one from the Alexandria database"}, "values": {"electron_mass_mₑ": 4.2, "electron_masses_by_direction_mₑ": {"along c": 1.4, "normal to the bc plane": "over 50", "along b": "over 50"}, "electron_density_of_states_mass_mₑ": 14, "effective_density_of_conduction_states_at_300_K_per_cm3": 1.3e+21, "conduction_bottom_at": "Γ", "distance_to_the_next_conduction_band_eV": 0.0, "hole_mass_mₑ": 1.8, "hole_masses_by_direction_mₑ": {"normal to the ab plane": 0.89, "along b": 2.7, "along a": 5.5}, "hole_density_of_states_mass_mₑ": 2.4, "effective_density_of_valence_states_at_300_K_per_cm3": 9.5e+19, "valence_top_at": "zone-boundary point k = (1, 0, 0)", "distance_to_the_next_valence_band_eV": 0.67}, "ground_state": {"method": "r²SCAN", "program": "dft", "energy_above_hull_meV_per_atom": 75, "magnetic_order": "none"}, "notes_on_the_results": {"notes": ["The conduction band comes within 0.02 eV of its bottom at the zone-boundary point k = (1, 0, 0) too.", "Electrons, whose edge lies at Γ: 1.45 mₑ along c, 88 normal to the bc plane and 110 along b, with a harmonic mean of 4.21. Their band comes within 0.02 eV of that edge at the zone-boundary point k = (1, 0, 0), where the gap counts as direct. Their density-of-states mass, with all bands and valleys, is 14.2 mₑ. At the edge's own wavevector, the next band lies 0.02 eV higher. Among the states within 0.1 eV of the edge, that vertical distance falls to zero.", "The remaining notes are on the crystal's structure and ground state.", "The crystal's relaxation moved far from the starting structure.", "Another structure of this formula, one built by analogy with a form of TlZrF₅, in space group P2_1/c, lies 69 meV per atom below the crystal."], "on_the_method": {"known_error": "We have no test on bands as narrow as its electrons', whose masses depend strongly on the functional, and whose real carriers often hop as small polarons, while in our tests the holes' masses of nine semiconductors were 13% off HSE06's."}}, "run_times": {"this_property": ["r²SCAN single point with band energies, 5 runs (14 atoms, 36 k-points): from 6 s (bands at 60 k-points) to 16 s (bands at 290 k-points) on 16 vCPUs (AMD EPYC), summing to 59 s.", "BoltzTraP2, band interpolation and Boltzmann transport (14 atoms, 6 bands, 583 irreducible k-points): 11 s on 4 vCPUs (AMD EPYC).", "Together these used 16 vCPU-minutes."]}}